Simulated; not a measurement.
{"formula": "NiZr2Te4", "space_group": "Cm", "property": "Bader charges", "method": {"name": "r²SCAN+rVV10, with Bader's analysis of the density", "program": "our DFT code", "known_error": "In our tests on over 100 crystals, our DFT code's and VASP's mean charges of an element differed by 0.01 e in the median, and by about 0.3 e at most, in perchlorates, where our DFT code's match a calculation with all the electrons."}, "notes": ["Sites are numbered by element in the order of the structure's list, and are given only where an element's atoms differ by 0.05 e or more.", "A Bader charge is not an oxidation state: in a salt it's usually smaller, and in an alloy it also counts how the atoms share the space.", "Our own script averages the atoms' charges, and gives any maximum of the density on a bond between two like atoms of a non-metal or metalloid to those atoms.", "Electrons between the atoms, as in an electride, count as an atom's unless the density has a maximum there.", "The values leave out spin–orbit coupling."], "structure": {"cell": {"a": 14.677, "b": 4.05, "c": 6.944, "beta": 118.05}, "sites": [["Ni", "2a", 0, 0, 0], ["Zr", "2a", 0.1682, 0, 0.4902], ["Zr", "2a", 0.6539, 0, 0.9983], ["Te", "2a", 0.0279, 0, 0.6788], ["Te", "2a", 0.2977, 0, 0.2898], ["Te", "2a", 0.524, 0, 0.2121], ["Te", "2a", 0.798, 0, 0.7998]], "relaxed_in": "r²SCAN+rVV10", "starting_structure": "a calculated one, made by putting other elements into a structure from the Materials Project or the Crystallography Open Database and relaxing it with the learned potential PET-OMat"}, "values": {"mean_charges_e": {"Ni": -0.12, "Zr": 1.69, "Te": -0.81}, "charges_of_unlike_sites_e": {"Te1": -0.81, "Te2": -0.88, "Te3": -0.72, "Te4": -0.84}, "mean_basin_volumes_Å3": {"Ni": 14.6, "Zr": 15.1, "Te": 34.3}}, "ground_state": {"method": "r²SCAN+rVV10", "program": "our DFT code", "energy_above_hull_meV_per_atom": 26, "magnetic_order": "none"}, "run_times": {"this_property": ["Our DFT code, r²SCAN+rVV10 single point with Bader charges (7 atoms, 480 k-points): 24 s on 16 vCPUs (AMD EPYC)."]}}